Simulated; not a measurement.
{"material": "Re(0001) on SiO₂(111) (α-cristobalite structure)", "family": "metal films on oxides and halides", "design": {"metal": "Re(0001)", "substrate": "cristobalite-SiO2(111)"}, "interface": "Re(0001) on SiO₂(111) (α-cristobalite structure)", "metal_structure": "hcp", "model": "A clean film on a clean face, at 0 K. It is strained to a common cell with at least six of its atoms to a layer, and never to a smaller one or a multiple of that, even where the two lattices match, so it usually meets the face at many different sites. The work of adhesion is the work to part them, or twice the metal's surface energy if that is less. The contact angle follows from it by the Young–Dupré equation.", "method": "r²SCAN+rVV10 with PAW, in the DFT code. The learned potential PET-MAD searched for the face's reconstruction and the film's placing, and DFT relaxed the lowest that it found, with the ceramic's lower half held and the film's outer layers rigid. There is no dipole correction. The film was laid on two reconstructions. The first is from a search of the face's smallest cell, and the second is the lowest that fits this cell from further searches, of larger cells too. The work is counted from the more stable interface, which is the second, to the lower of the two bare slabs and of the two free films. The structures, the distances and the work before the sides relax are that interface's. The metal's surface energy is for the film's own strain, by r²SCAN+rVV10, with its own PAW datasets and a smooth cutoff centred on 420 eV. The crystal was strained in the plane as the film is, and its planes' spacing was relaxed. A slab of eight such planes, with one cell in the plane and so no room to reconstruct, was relaxed along its normal, and counted from that crystal. Left free, its planes had moved sideways by under 0.5 Å. With no strain that method gives 3.17 J/m², against 3.21 at 450 eV in the DFT code. Each material's crystal and the ceramic's surface energy were calculated once beforehand, and aren't among this design's timed runs. The crystals are from the DFT code, and a surface energy whose method isn't given above is from the DFT code.", "check_against_measurements": {"summary": "The work of adhesion was compared with published wetting, mostly read at second hand (Harding 1970, Ogino 1973, Li 1992, Gladkikh 2015, and others). Nearly all is of liquid drops, whose works were divided by 0.78, the median ratio of the liquids' measured tensions to the calculated surface energies. On 46 pairs, changes were 0.73 J/m² off, against 0.84 for predicting none, but changes of substrate alone were no better than predicting none, and Fe, Co and Ni on silica came out about 1 J/m² too low. So the least change is supported only for a change of metal. A single contact angle, fitted to all pairs, does better, at 0.60. Pairs that reacted in the laboratory were left out, though some are allowed here, such as Ti on MgO. The angle was not scored, and the height and the barrier are unchecked. Three pairs that were found later, on Y₂O₃ and BaTiO₃, were missed by 0.4 to 0.6 J/m², and leave those figures nearly as they are. Only 16 of the listed crystals were compared, so the rest are unchecked, as are films of Sb, Bi and compounds.", "properties": {"work of adhesion": {"bar": "missed, with an error in a change of 0.73 J/m² where at most 0.45 was allowed, and 73% of signs right where 80% were needed", "least_change_taken_as_resolved": "0.8 J/m²"}}, "failed": {"a work of adhesion's change between two substrates": "an error in a change of 0.68 J/m², against a bar of 0.45 and 0.60 for predicting no change"}}, "caution": "Some of these results are doubtful; see the notes after them.", "work_of_adhesion_J_per_m2": 0.28, "work_to_part_J_per_m2": 0.28, "work_to_part_before_sides_relax_J_per_m2": 0.3, "work_to_part_by_PET_MAD_J_per_m2": 0.06, "given_back_as_sides_relax_J_per_m2": {"film": 0.01, "ceramic": 0.01}, "contact_angle_degrees": 156, "metal_surface_energy_J_per_m2": 3.15, "ceramic_surface_energy_mean_of_both_faces_J_per_m2": null, "first_layer_above_highest_ceramic_atom_angstrom": 2.75, "first_layer_to_nearest_ceramic_atom": {"Re–Si": {"least_angstrom": 3.72, "mean_angstrom": 4.14, "film_atoms": 17, "film_atoms_near_the_least": 9, "near_means_within_angstrom": 0.35}, "Re–O": {"least_angstrom": 2.78, "mean_angstrom": 3.49, "film_atoms": 17, "film_atoms_near_the_least": 4, "near_means_within_angstrom": 0.35}}, "in_the_top_angstrom_of_a_cell_of_the_bare_face": "6 O and 4 Si, over the 2 cells that the film spans, for the reconstruction under the film", "area_angstrom2": 105.0, "film_principal_strains": [-0.0039, -0.0547], "angle_as_laid_between_film_shortest_in_plane_bond_and_face_shortest_repeat_degrees": 20.1, "k_mesh": [4, 2, 1], "electron_barrier_with_HSE06_edges_eV": 2.96, "ceramic_HSE06_gap_on_its_mesh_eV": 7.63, "barrier_range_over_the_middle_atoms_eV": 0.43, "barrier_definition": "The bulk's HSE06 conduction edge, lined up on the electrostatic potential at the slab's middle atoms, less the slab's r²SCAN+rVV10 Fermi level. The range is the span of those atoms' line-ups. That span is between single sites of a thin, relaxed slab, and isn't the mean's error. In 173 test designs the innermost atoms alone moved the mean by at most about 0.25 eV.", "crystals": ["SiO₂ is indexed in P41212, with a = 4.897 Å, c = 6.746 Å, as DFT relaxed it. It started from the Crystallography Open Database's entry 9009686, which PET-MAD relaxed first."], "structure_relaxed_by_PET_MAD": {"cell_angstrom": [[6.925, 0.0, 0.0], [0.0, 15.165, 0.0], [0.0, 0.0, 32.029]], "elements": ["Si", "Si", "O", "O", "O", "O", "O", "O", "Si", "Si", "O", "O", "O", "O", "O", "O", "Si", "Si", "O", "O", "Si", "Si", "O", "O", "Si", "Si", "O", "O", "O", "O", "O", "O", "Si", "Si", "O", "O", "O", "O", "O", "O", "Si", "Si", "O", "O", "Si", "Si", "O", "O", "Si", "Si", "O", "O", "O", "O", "O", "O", "Si", "Si", "O", "O", "O", "O", "O", "O", "Si", "Si", "O", "O", "Si", "Si", "O", "O", "Si", "Si", "O", "O", "O", "O", "O", "O", "Si", "Si", "O", "O", "O", "O", "O", "O", "Si", "Si", "O", "O", "Si", "Si", "O", "O", "Re", "Re", "Re", "Re", "Re", "Re", "Re", "Re", "Re", "Re", "Re", "Re", "Re", "Re", "Re", "Re", "Re", "Re", "Re", "Re", "Re", "Re", "Re", "Re", "Re", "Re", "Re", "Re", "Re", "Re", "Re", "Re", "Re", "Re", "Re", "Re", "Re", "Re", "Re", "Re", "Re", "Re", "Re", "Re", "Re", "Re", "Re", "Re", "Re", "Re", "Re", "Re", "Re", "Re", "Re", "Re", "Re", "Re", "Re", "Re", "Re", "Re", "Re", "Re", "Re", "Re", "Re", "Re"], "positions_angstrom": [[4.87, 2.553, 6.587], [1.407, 10.136, 6.587], [4.514, 3.784, 5.529], [1.052, 11.367, 5.529], [6.15, 6.009, 5.5], [2.687, 13.591, 5.5], [5.914, 1.303, 6.311], [2.451, 8.885, 6.311], [4.799, 5.378, 5.773], [1.336, 12.96, 5.773], [3.436, 1.876, 6.882], [6.899, 9.458, 6.882], [5.54, 3.483, 7.754], [2.077, 11.066, 7.754], [3.511, 6.26, 6.253], [0.048, 13.843, 6.253], [3.191, 7.64, 7.12], [6.654, 0.058, 7.12], [1.288, 3.142, 7.768], [4.75, 10.724, 7.768], [2.195, 1.812, 7.914], [5.657, 9.394, 7.914], [1.179, 0.565, 7.672], [4.642, 8.147, 7.672], [0.019, 3.789, 8.517], [3.481, 11.372, 8.517], [0.3, 5.366, 8.651], [3.763, 12.949, 8.651], [2.214, 7.22, 8.347], [5.677, 14.802, 8.347], [2.909, 1.812, 9.36], [6.372, 9.394, 9.36], [1.39, 6.3, 9.413], [4.853, 13.882, 9.413], [6.722, 3.077, 9.958], [3.26, 10.66, 9.958], [2.387, 5.367, 10.265], [5.85, 12.949, 10.265], [0.516, 7.231, 10.412], [3.979, 14.813, 10.412], [3.456, 1.141, 10.718], [6.918, 8.723, 10.718], [4.715, 4.555, 10.861], [1.253, 12.137, 10.861], [5.622, 3.244, 11.119], [2.16, 10.826, 11.119], [4.715, 1.932, 11.377], [1.253, 9.515, 11.377], [3.463, 5.339, 11.508], [0.0, 12.921, 11.508], [3.957, 6.81, 11.921], [0.48, 14.394, 11.941], [2.324, 1.102, 11.831], [5.79, 8.695, 11.835], [6.329, 3.454, 12.587], [2.856, 11.043, 12.594], [1.426, 0.208, 12.788], [4.884, 7.794, 12.777], [2.63, 4.723, 12.763], [6.114, 12.276, 12.763], [5.761, 6.947, 13.867], [2.309, 14.51, 13.863], [0.557, 1.279, 13.588], [3.981, 8.848, 13.557], [6.817, 2.692, 13.915], [3.347, 10.267, 13.912], [2.068, 6.196, 15.039], [5.558, 13.738, 15.031], [2.266, 4.7, 14.33], [5.752, 12.24, 14.33], [0.995, 3.716, 14.607], [4.473, 11.265, 14.602], [5.749, 7.116, 15.479], [2.307, 14.67, 15.477], [3.341, 0.748, 15.835], [6.787, 8.359, 15.833], [5.578, 2.202, 14.891], [2.12, 9.777, 14.906], [3.652, 4.207, 15.029], [0.202, 11.719, 15.039], [4.714, 1.625, 16.142], [1.244, 9.211, 16.15], [5.76, 5.551, 16.12], [2.319, 13.101, 16.11], [5.52, 0.446, 16.973], [2.021, 8.032, 17.007], [4.587, 3.036, 17.047], [1.188, 10.61, 17.089], [4.447, 4.559, 16.401], [1.006, 12.114, 16.396], [0.838, 0.0, 15.944], [4.278, 7.628, 15.937], [2.9, 6.859, 16.299], [6.378, 14.41, 16.294], [3.38, 5.566, 17.237], [6.844, 13.09, 17.218], [8.266, 7.939, 19.78], [5.821, 7.048, 19.814], [10.311, 6.126, 19.777], [8.645, 10.633, 19.769], [6.208, 9.731, 19.818], [10.698, 8.832, 19.817], [9.06, 13.313, 19.828], [6.605, 12.44, 19.794], [11.091, 11.518, 19.81], [9.467, 15.975, 19.802], [7.024, 15.098, 19.849], [11.495, 14.208, 19.839], [9.89, 18.631, 19.844], [7.436, 17.758, 19.812], [4.996, 16.867, 19.846], [7.846, 20.424, 19.823], [5.414, 19.519, 19.856], [9.189, 9.168, 21.986], [6.759, 8.267, 21.996], [11.233, 7.372, 21.996], [9.599, 11.83, 22.001], [7.158, 10.954, 21.985], [11.64, 10.048, 22.006], [10.003, 14.515, 22.015], [7.559, 13.619, 22.021], [5.12, 12.726, 22.004], [10.416, 17.19, 22.024], [7.971, 16.301, 22.015], [5.525, 15.406, 22.044], [10.824, 19.872, 22.023], [8.38, 18.975, 22.017], [5.937, 18.079, 22.039], [8.799, 6.491, 21.987], [6.35, 20.759, 22.022], [8.249, 7.961, 24.304], [5.805, 7.069, 24.304], [10.286, 6.177, 24.304], [8.657, 10.637, 24.304], [6.212, 9.745, 24.304], [10.694, 8.853, 24.304], [9.064, 13.313, 24.304], [6.62, 12.421, 24.304], [11.101, 11.529, 24.304], [9.471, 15.99, 24.304], [7.027, 15.097, 24.304], [11.508, 14.205, 24.304], [9.879, 18.666, 24.304], [7.435, 17.774, 24.304], [4.99, 16.882, 24.304], [7.842, 20.45, 24.304], [5.398, 19.558, 24.304], [9.2, 9.15, 26.529], [6.756, 8.258, 26.529], [11.237, 7.366, 26.529], [9.607, 11.826, 26.529], [7.163, 10.934, 26.529], [11.644, 10.042, 26.529], [10.014, 14.503, 26.529], [7.57, 13.611, 26.529], [5.126, 12.719, 26.529], [10.422, 17.179, 26.529], [7.978, 16.287, 26.529], [5.533, 15.395, 26.529], [10.829, 19.855, 26.529], [8.385, 18.963, 26.529], [5.941, 18.071, 26.529], [8.792, 6.474, 26.529], [6.348, 20.747, 26.529]]}, "structure_relaxed_by_DFT": {"cell_angstrom": [[6.925, 0.0, 0.0], [0.0, 15.165, 0.0], [0.0, 0.0, 32.029]], "elements": ["Si", "Si", "O", "O", "O", "O", "O", "O", "Si", "Si", "O", "O", "O", "O", "O", "O", "Si", "Si", "O", "O", "Si", "Si", "O", "O", "Si", "Si", "O", "O", "O", "O", "O", "O", "Si", "Si", "O", "O", "O", "O", "O", "O", "Si", "Si", "O", "O", "Si", "Si", "O", "O", "Si", "Si", "O", "O", "O", "O", "O", "O", "Si", "Si", "O", "O", "O", "O", "O", "O", "Si", "Si", "O", "O", "Si", "Si", "O", "O", "Si", "Si", "O", "O", "O", "O", "O", "O", "Si", "Si", "O", "O", "O", "O", "O", "O", "Si", "Si", "O", "O", "Si", "Si", "O", "O", "Re", "Re", "Re", "Re", "Re", "Re", "Re", "Re", "Re", "Re", "Re", "Re", "Re", "Re", "Re", "Re", "Re", "Re", "Re", "Re", "Re", "Re", "Re", "Re", "Re", "Re", "Re", "Re", "Re", "Re", "Re", "Re", "Re", "Re", "Re", "Re", "Re", "Re", "Re", "Re", "Re", "Re", "Re", "Re", "Re", "Re", "Re", "Re", "Re", "Re", "Re", "Re", "Re", "Re", "Re", "Re", "Re", "Re", "Re", "Re", "Re", "Re", "Re", "Re", "Re", "Re", "Re", "Re"], "positions_angstrom": [[4.87, 2.553, 6.587], [1.407, 10.136, 6.587], [4.514, 3.784, 5.529], [1.052, 11.367, 5.529], [6.15, 6.009, 5.5], [2.687, 13.591, 5.5], [5.914, 1.303, 6.311], [2.451, 8.885, 6.311], [4.799, 5.378, 5.773], [1.336, 12.96, 5.773], [3.436, 1.876, 6.882], [6.899, 9.458, 6.882], [5.54, 3.483, 7.754], [2.077, 11.066, 7.754], [3.511, 6.26, 6.253], [0.048, 13.843, 6.253], [3.191, 7.64, 7.12], [6.654, 0.058, 7.12], [1.288, 3.142, 7.768], [4.75, 10.724, 7.768], [2.195, 1.812, 7.914], [5.657, 9.394, 7.914], [1.179, 0.565, 7.672], [4.642, 8.147, 7.672], [0.019, 3.789, 8.517], [3.481, 11.372, 8.517], [0.3, 5.366, 8.651], [3.763, 12.949, 8.651], [2.214, 7.22, 8.347], [5.677, 14.802, 8.347], [2.909, 1.812, 9.36], [6.372, 9.394, 9.36], [1.39, 6.3, 9.413], [4.853, 13.882, 9.413], [6.722, 3.077, 9.958], [3.26, 10.66, 9.958], [2.387, 5.367, 10.265], [5.85, 12.949, 10.265], [0.516, 7.231, 10.412], [3.979, 14.813, 10.412], [3.456, 1.141, 10.718], [6.918, 8.723, 10.718], [4.715, 4.555, 10.861], [1.253, 12.137, 10.861], [5.622, 3.244, 11.119], [2.16, 10.826, 11.119], [4.715, 1.932, 11.377], [1.253, 9.515, 11.377], [3.463, 5.339, 11.508], [0.0, 12.921, 11.508], [3.944, 6.819, 11.886], [0.461, 14.406, 11.906], [2.306, 1.101, 11.802], [5.772, 8.696, 11.806], [6.351, 3.468, 12.56], [2.876, 11.051, 12.569], [1.412, 0.206, 12.771], [4.875, 7.791, 12.762], [2.626, 4.699, 12.732], [6.108, 12.249, 12.727], [5.763, 6.931, 13.818], [2.295, 14.491, 13.815], [0.541, 1.281, 13.55], [3.965, 8.845, 13.519], [6.819, 2.698, 13.899], [3.35, 10.268, 13.899], [2.069, 6.197, 14.977], [5.548, 13.741, 14.957], [2.271, 4.694, 14.311], [5.756, 12.232, 14.306], [1.002, 3.708, 14.582], [4.482, 11.253, 14.577], [5.763, 7.095, 15.44], [2.304, 14.656, 15.439], [3.328, 0.754, 15.746], [6.799, 8.345, 15.763], [5.566, 2.215, 14.83], [2.118, 9.786, 14.86], [3.66, 4.193, 14.977], [0.217, 11.72, 14.979], [4.698, 1.623, 16.08], [1.244, 9.206, 16.11], [5.769, 5.526, 16.052], [2.317, 13.089, 16.058], [5.513, 0.446, 16.877], [2.049, 8.038, 16.93], [4.58, 3.026, 16.978], [1.158, 10.604, 17.021], [4.447, 4.552, 16.36], [0.998, 12.112, 16.36], [0.831, -0.004, 15.878], [4.29, 7.618, 15.869], [2.912, 6.856, 16.243], [6.371, 14.405, 16.231], [3.378, 5.558, 17.153], [6.823, 13.086, 17.131], [8.271, 7.947, 19.885], [5.83, 7.054, 19.897], [10.317, 6.137, 19.872], [8.663, 10.63, 19.87], [6.217, 9.736, 19.908], [10.714, 8.84, 19.907], [9.083, 13.314, 19.911], [6.627, 12.435, 19.883], [11.112, 11.518, 19.9], [9.486, 15.976, 19.896], [7.047, 15.097, 19.938], [11.517, 14.202, 19.923], [9.901, 18.638, 19.927], [7.456, 17.764, 19.904], [5.015, 16.863, 19.931], [7.857, 20.434, 19.904], [5.429, 19.533, 19.94], [9.204, 9.169, 22.032], [6.767, 8.269, 22.038], [11.243, 7.377, 22.033], [9.613, 11.831, 22.037], [7.169, 10.951, 22.025], [11.653, 10.05, 22.048], [10.021, 14.511, 22.049], [7.577, 13.619, 22.053], [5.133, 12.725, 22.041], [10.428, 17.192, 22.053], [7.989, 16.297, 22.048], [5.539, 15.407, 22.069], [10.838, 19.874, 22.055], [8.396, 18.976, 22.046], [5.953, 18.082, 22.063], [8.806, 6.491, 22.028], [6.362, 20.761, 22.049], [8.268, 7.951, 24.385], [5.823, 7.059, 24.385], [10.304, 6.167, 24.385], [8.675, 10.627, 24.385], [6.231, 9.735, 24.385], [10.712, 8.843, 24.385], [9.082, 13.303, 24.385], [6.638, 12.411, 24.385], [11.119, 11.519, 24.385], [9.49, 15.979, 24.385], [7.046, 15.087, 24.385], [11.527, 14.195, 24.385], [9.897, 18.656, 24.385], [7.453, 17.764, 24.385], [5.009, 16.872, 24.385], [7.86, 20.44, 24.385], [5.416, 19.548, 24.385], [9.218, 9.14, 26.61], [6.774, 8.248, 26.61], [11.255, 7.356, 26.61], [9.625, 11.816, 26.61], [7.181, 10.924, 26.61], [11.662, 10.032, 26.61], [10.033, 14.493, 26.61], [7.589, 13.6, 26.61], [5.144, 12.708, 26.61], [10.44, 17.169, 26.61], [7.996, 16.277, 26.61], [5.552, 15.385, 26.61], [10.848, 19.845, 26.61], [8.403, 18.953, 26.61], [5.959, 18.061, 26.61], [8.811, 6.464, 26.61], [6.366, 20.737, 26.61]]}, "notes_on_the_results": {"warnings": ["The interface on the other reconstruction lies within 0.1 J/m² of this one, which is too near to tell which would form. It has a height of 1.68 Å. It has a barrier of 4.49 eV.", "The face's reconstructions come from short searches, so the film or the bare face may prefer yet another.", "To fit the cell, the film's area is reduced by over 5%. The metal's surface energy is that strained film's. The comparison with measurements used unstrained ones, so it doesn't test this one.", "The work to part, the contact angle and any cap on the work of adhesion are the strained film's too. A thick film or a drop would shed the strain, and its values would need a less strained cell."], "why_null": "Values of ceramic_surface_energy_mean_of_both_faces_J_per_m2 that aren't known to be sound are left out."}, "run_times": ["search of a film's placings with PET-MAD (164 atoms): 180 s on 16 vCPUs (AMD EPYC).", "r²SCAN+rVV10 relaxation of a slab, 5 runs (68 to 164 atoms): 65 to 778 s each on 16 vCPUs (AMD EPYC, Intel Xeon).", "r²SCAN+rVV10 single point of a bare slab, 2 runs (96 atoms): 41 to 44 s each on 16 vCPUs (AMD EPYC, Intel Xeon).", "r²SCAN+rVV10 single point of a bare film in the DFT code, 2 runs (68 atoms): 77 to 218 s each on 16 vCPUs (AMD EPYC, Intel Xeon).", "r²SCAN+rVV10 single point of a joined cell, 2 runs (164 atoms): 158 to 525 s each on 16 vCPUs (AMD EPYC, Intel Xeon).", "r²SCAN+rVV10 single point of a crystal (12 atoms): 40 s on 16 vCPUs (Intel Xeon).", "HSE06 single point of a crystal (12 atoms): 16 s on 16 vCPUs (Intel Xeon).", "search of a film's placings with PET-MAD (164 atoms): 98 s on 16 vCPUs (AMD EPYC).", "r²SCAN+rVV10 relaxation of a joined cell (164 atoms): 459 s on 16 vCPUs (AMD EPYC).", "r²SCAN+rVV10 relaxation of a bare slab, 2 runs (96 atoms): 112 to 150 s each on 16 vCPUs (AMD EPYC, Intel Xeon).", "r²SCAN+rVV10 relaxation of a bare film in the DFT code, 2 runs (68 atoms): 539 to 656 s each on 16 vCPUs (Intel Xeon).", "r²SCAN+rVV10 relaxation of a metal's crystal and slab, 4 runs (8 atoms): 20 to 200 s each on 16 vCPUs (AMD EPYC, Intel Xeon)."]}